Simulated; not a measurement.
{"formula": "Zr3Ni4", "space_group": "R-3", "property": "plasma frequency and Fermi velocity", "method": {"name": "r²SCAN", "program": "The DFT code and BoltzTraP2 26.3.1", "known_error": "In our tests on 28 metals, its plasma frequencies missed the measured ones by 13% in the median and were mostly too high, most of all in the magnets Fe and FeSn, at 1.7 and 2.6 times the measured."}, "notes": ["BoltzTraP2 interpolated the bands from 512 irreducible k-points. The sums over the Fermi surface are at 300 K, without spin–orbit coupling. The plasma frequency is Drude's, unscreened. All electrons are taken to have one mean free path λ, which isn't calculated. Correlations that make electrons heavier are left out."], "values": {"plasma_frequency_eV": 2.57, "rms_fermi_velocity_1e5_m_per_s": 2.64, "resistivity_times_mean_free_path_1e-16_ohm_m2": 20.7, "lowest_plasma_frequency_eV": 2.29, "highest_plasma_frequency_eV": 3.06, "resistivity_times_mean_free_path_along_best_axis_1e-16_ohm_m2": 14.9, "resistivity_times_mean_free_path_along_worst_axis_1e-16_ohm_m2": 25.7}, "structure": {"cell": {"a": 11.974, "c": 5.214}, "sites": [["Zr", "18f", 0.0407, 0.214, 0.2281], ["Ni", "3a", 0, 0, 0], ["Ni", "3b", 0, 0, 0.5], ["Ni", "18f", 0.0555, 0.2741, 0.7141]], "relaxed_in": "r²SCAN", "starting_structure": "a calculated one from the Alexandria database"}, "ground_state": {"method": "r²SCAN", "program": "dft", "energy_above_hull_meV_per_atom": 32, "magnetic_order": "none"}, "notes_on_the_results": {"notes": ["The plasma frequency is 2.29 eV in the ab plane and 3.06 along c, with a root mean square of 2.57. On their own k-mesh, these sums have 0.56 states per eV and atom at the Fermi level.", "The resistivity times λ is 25.7 × 10⁻¹⁶ Ω m² in the ab plane and 14.9 along c, with a harmonic mean of 20.7."]}, "run_times": {"this_property": ["r²SCAN single point with band energies, 5 runs (14 atoms, 250 k-points): from 19 s (bands at 78 k-points) to 55 s (bands at 320 k-points) on 16 vCPUs, summing to 2.5 min.", "BoltzTraP2, band interpolation and Boltzmann transport, 3 runs (14 atoms, 9 bands): from 5 s (78 irreducible k-points) to 5 s (512 irreducible k-points) on 4 vCPUs (AMD EPYC), summing to 15 s.", "Together these used 41 vCPU-minutes."]}}